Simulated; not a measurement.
{"molecule": "MoCp(CO)2", "what": "How dicarbonyl(cyclopentadienyl)molybdenum ionises, takes up an electron and breaks into ions, in the gas", "formula": "C7H5MoO2", "ligands": {"Cp": "cyclopentadienyl", "CO": "carbonyl"}, "about": "Each species is calculated as one molecule in vacuum, in its lowest form found. Molecules are chosen to fill series, and some have never been made.", "series": ["The ions of MCp(CO)2, in the gas", "The ions of Mo(CO)2X, in the gas", "The ions of MoCp(CO)ₙ, in the gas", "Ions by the loss of Cp from MCp(CO)2, in the gas", "Ions by the loss of X from Mo(CO)2X, in the gas", "Ions by the loss of Cp from MoCp(CO)ₙ, in the gas", "Ions by the loss of CO from MCp(CO)2, in the gas", "Ions by the loss of CO from Mo(CO)2X, in the gas", "Ions by the loss of CO from MoCp(CO)ₙ, in the gas"], "method": {"program": "PySCF 2.15.1, with density fitting. Our own code converges most of its orbitals, by direct minimisation, moves the atoms, and does some of its sums in a faster order.", "structures": "Relaxed in ωB97X-D3(BJ) and def2-TZVP (def2-SVP on C and H past 12 atoms), with core potentials beyond Kr, and with diffuse s and p functions for an anion. Differences of its forces gave the harmonic vibrations. Hirshfeld's charges and spins rest on spherical, spin-restricted Hartree–Fock atoms in their ground configurations, with fractional fillings.", "search": "A neutral's shapes, conformers and spins were searched with the learned potential OrbMol-v2, and then with DFT. Each ion was relaxed in its likely spins, first in def2-SVP, from the neutral's structure, from forms that the potential proposed and, with up to 8 atoms, from stretched and bent ones. It's the lowest form that any start reached, even if its bonds changed. Other isomers weren't searched for, and may lie lower.", "energies": "Differences of single points on those structures, with all electrons and scalar relativity (X2C), in x2c-TZVPPall with diffuse s, p and d functions (on H, x2c-TZVPall with a diffuse s). Each electronic state is the lowest found in ωB97X-D3(BJ), and the other methods start from it. Open shells are unrestricted, and so is a singlet where that was found to lower it. The main method is ωB97M-V, whose VV10 term is added after convergence, and B2GP-PLYP is a double hybrid. Each species has the spin that is lowest in ωB97M-V, unless all three other functionals put another lower. PBE0, and r²SCAN more so, tend to spread a hole or an extra electron too widely, which makes such ions too stable. An anion counts only if it holds its electron, in ωB97M-V and at its own structure, since the energy of one that doesn't depends on the basis.", "shared_terms": "Every method's value includes the same spin–orbit shift, from two-component X2C with Boettger's screening, in a split-valence basis, with 30% exact and 70% non-collinear Slater exchange, whose spin part is scaled where a transition metal's spin would otherwise change. In tests that scaling itself lowered a state by up to 0.14 eV (2% of an ionisation energy), and which states had it isn't recorded. The shift can also miss much of a degenerate level's lowering, which matters most in small radicals of heavy metals. Adiabatic values and thresholds are for 0 K, with the same unscaled zero-point energies. Vertical ones have none. An affinity is positive where the anion lies below the neutral.", "neutrals_whose_search_was_refined_in_PBE0-D3(BJ)_in_dft": ["MoCp(CO)2", "Mo(CO)2", "Cp", "CO"]}, "checks_against_measurements": ["On 24 measured vertical ionisation energies of transition metals' compounds (d⁰ and d¹⁰ halides and oxides, metallocenes and two carbonyls), ωB97M-V is off by a mean of 0.22 eV (2.3%), which passes the limit of 5% that was set beforehand, as do its trends. Its mean signed error is -0.7%, and its largest is 0.64 eV. Its differences between related molecules are 32% off, and 27 of the 30 that are clearly not zero have the right sign. The other methods' mean errors are PBE0-D3(BJ) 3.5% on 24, r²SCAN-D4 4.2% on 24, B2GP-PLYP-D3(BJ) 4.2% on 24, CCSD(T) 1.6% on 16.", "On 23 measured adiabatic ionisation energies of transition metals' compounds (small oxides, carbonyls, Cp compounds and three monofluorides), ωB97M-V is off by a mean of 0.22 eV (2.9%), which passes the limit of 5% that was set beforehand, as do its trends. Its mean signed error is -1.8%, and its largest is 0.68 eV. Its differences between related molecules are 16% off, and 37 of the 38 that are clearly not zero have the right sign. The other methods' mean errors are PBE0-D3(BJ) 2.4% on 23, r²SCAN-D4 2.7% on 23, B2GP-PLYP-D3(BJ) 7.1% on 23, CCSD(T) 1.7% on 14.", "On 36 measured adiabatic electron affinities of transition metals' compounds (mostly oxides and carbonyls, with only two halides), ωB97M-V is off by a mean of 0.20 eV (9.8%), which passes the limit of 12% that was set beforehand, as do its trends. Its mean signed error is -5.6%, and its largest is 0.82 eV. Its differences between related molecules are 32% off, and 71 of the 72 that are clearly not zero have the right sign. The other methods' mean errors are PBE0-D3(BJ) 9.5% on 36, r²SCAN-D4 10.7% on 36, B2GP-PLYP-D3(BJ) 18.5% on 36, CCSD(T) 4.9% on 30.", "On 14 measured vertical detachment energies (two thirds of them of metal halides' closed-shell anions), ωB97M-V is off by a mean of 0.13 eV (2.7%), but that is too few to judge. It gave no value for 1 more. Its mean signed error is -2.0%, and its largest is 0.22 eV. Its differences between related molecules are 17% off, and 5 of the 5 that are clearly not zero have the right sign. The other methods' mean errors are PBE0-D3(BJ) 11.1% on 14, r²SCAN-D4 15.0% on 14, B2GP-PLYP-D3(BJ) 5.4% on 14, CCSD(T) 1.2% on 14.", "On 16 measured thresholds of dissociative ionisation (of halomethanes, three hydrides and three carbonyls), ωB97M-V is off by a mean of 0.25 eV (2.1%), which passes the limit of 3% that was set beforehand, as do its trends. It had no case like this one, so this counts as unchecked.", "Vertical affinities and the other thresholds have no check of their own."], "check_of_the_search": "120 of these molecules, of up to 25 atoms, were drawn at random and calculated again from other starts, with twice the search. Of 63 main-group ones, 59 kept their ionisation energies and adiabatic affinity within 0.05 eV (about 0.5% of an ionisation energy), and in 1 a value changed by over 0.2 eV or only one search found the ion. Of 57 with a transition metal, 54 kept their ionisation energies and adiabatic affinity within 0.05 eV (about 0.5% of an ionisation energy), and in none a value changed by over 0.2 eV or only one search found the ion.", "check_in_a_second_code": "Psi4 1.11 repeated ωB97M-V's single points for 56 small molecules drawn at random, from its own first guess and with no search for the electronic state. Of 99 adiabatic ionisation energies and affinities, 88 agree within 0.02 eV (about 0.2% of an ionisation energy, or 1% of an affinity), and 9 differ by over 0.1 eV. In 8 of those Psi4's total energies are the higher, as they would be if it stopped in a higher state. The median difference is 0.3 meV. ", "doubts": ["Some of these results are doubtful; see the notes after them."], "ionisation": {"vertical_ionisation_energy": {"eV": {"ωB97M-V": 7.07, "PBE0-D3(BJ)": 7.16, "r²SCAN-D4": 7.2, "B2GP-PLYP-D3(BJ)": 7.23}, "agreement": "They agree on its sign, and span 0.16 eV (2% of ωB97M-V's).", "of_which_eV": {"spin–orbit": -0.01}}, "adiabatic_ionisation_energy": {"eV": {"ωB97M-V": 6.78, "PBE0-D3(BJ)": 6.92, "r²SCAN-D4": 7.02, "B2GP-PLYP-D3(BJ)": 7.04}, "agreement": "They agree on its sign, and span 0.26 eV (4% of ωB97M-V's).", "of_which_eV": {"zero-point": 0.0, "spin–orbit": 0.0}}, "the_ion's_relaxation_from_the_neutral's_structure_in_ωB97M-V_eV": -0.29, "the_orbital_that_is_emptied_in_ωB97M-V": {"percent_on": {"Mo 4d": 71, "C 2p": 18, "O 2p": 7}, "rms_radius_Å": 1.7, "note": "One of the two states is a broken-symmetry singlet, which can make this orbital too local.", "without_that_electron_it_is_a": "singlet"}}, "attachment": {"vertical_electron_affinity": {"eV": {"ωB97M-V": 1.25, "PBE0-D3(BJ)": 1.34, "r²SCAN-D4": 1.37, "B2GP-PLYP-D3(BJ)": 1.61}, "agreement": "They agree on its sign, and span 0.36 eV (29% of ωB97M-V's).", "of_which_eV": {"spin–orbit": 0.0}}, "adiabatic_electron_affinity": {"eV": {"ωB97M-V": 1.45, "PBE0-D3(BJ)": 1.58, "r²SCAN-D4": 1.64, "B2GP-PLYP-D3(BJ)": 1.86}, "agreement": "They agree on its sign, and span 0.41 eV (28% of ωB97M-V's).", "of_which_eV": {"zero-point": -0.01, "spin–orbit": 0.0}}, "anion's_vertical_detachment_energy": {"eV": {"ωB97M-V": 1.81, "PBE0-D3(BJ)": 1.87, "r²SCAN-D4": 1.88, "B2GP-PLYP-D3(BJ)": 2.16}, "agreement": "They agree on its sign, and span 0.35 eV (19% of ωB97M-V's).", "of_which_eV": {"spin–orbit": -0.01}}, "the_ion's_relaxation_from_the_neutral's_structure_in_ωB97M-V_eV": -0.21, "the_extra_electron's_orbital_in_the_relaxed_anion_in_ωB97M-V": {"percent_on": {"Mo 4d": 66, "C 2p": 22, "O 2p": 9}, "rms_radius_Å": 1.8, "without_that_electron_it_is_a": "doublet"}}, "breaking": {"a_threshold_is": "The least energy that an electron has to bring, for two parts at rest in their lowest forms. An ion can appear later than that, since no barrier or rate of breaking is calculated, and attachment happens only at the molecule's resonances, which aren't calculated either. A negative threshold means that the step gives out energy. To break a bond into neutrals or an ion pair, an electron usually has to excite the molecule first, which can take several eV more than the energy given. Only the breaks that are listed were calculated, and another, such as one within a ligand or the loss of H2 or HX, may need less.", "breaks": [{"parts": [{"species": "Mo(CO)2", "name": "dicarbonylmolybdenum", "spins": {"Mo(CO)2": "triplet", "Mo(CO)2⁺": "sextet", "Mo(CO)2⁻": "doublet"}, "in_ωB97M-V_eV": {"adiabatic ionisation energy": 6.62, "adiabatic electron affinity": 1.09}}, {"species": "Cp", "name": "cyclopentadienyl radical", "spins": {"Cp": "doublet", "Cp⁺": "triplet", "Cp⁻": "singlet"}, "in_ωB97M-V_eV": {"adiabatic ionisation energy": 8.32, "adiabatic electron affinity": 1.78}}], "thresholds": [{"bond dissociation energy at 0 K": "MoCp(CO)2 → Mo(CO)2 + Cp", "eV": {"ωB97M-V": 4.48, "PBE0-D3(BJ)": 4.32, "r²SCAN-D4": 4.2, "B2GP-PLYP-D3(BJ)": 4.62}, "agreement": "They agree on its sign, and span 0.42 eV (9% of ωB97M-V's).", "of_which_eV": {"zero-point": -0.2, "spin–orbit": 0.0}}, {"dissociative ionisation": "e⁻ + MoCp(CO)2 → Mo(CO)2⁺ + Cp + 2 e⁻", "eV": {"ωB97M-V": 11.1, "PBE0-D3(BJ)": 11.39, "r²SCAN-D4": 11.53, "B2GP-PLYP-D3(BJ)": 11.74}, "agreement": "They agree on its sign, and span 0.64 eV (6% of ωB97M-V's).", "of_which_eV": {"zero-point": -0.24, "spin–orbit": 0.01}, "dissociation_energy_of_MoCp(CO)2⁺_into_these_in_ωB97M-V_eV": 4.32}, {"dissociative ionisation": "e⁻ + MoCp(CO)2 → Mo(CO)2 + Cp⁺ + 2 e⁻", "eV": {"ωB97M-V": 12.8, "PBE0-D3(BJ)": 12.56, "r²SCAN-D4": 12.4, "B2GP-PLYP-D3(BJ)": 12.8}, "agreement": "They agree on its sign, and span 0.40 eV (3% of ωB97M-V's).", "of_which_eV": {"zero-point": -0.12, "spin–orbit": 0.0}, "dissociation_energy_of_MoCp(CO)2⁺_into_these_in_ωB97M-V_eV": 6.02}, {"dissociative attachment": "e⁻ + MoCp(CO)2 → Mo(CO)2⁻ + Cp", "eV": {"ωB97M-V": 3.39, "PBE0-D3(BJ)": 3.04, "r²SCAN-D4": 2.82, "B2GP-PLYP-D3(BJ)": 3.27}, "agreement": "They agree on its sign, and span 0.57 eV (17% of ωB97M-V's).", "of_which_eV": {"zero-point": -0.21, "spin–orbit": 0.0}, "dissociation_energy_of_MoCp(CO)2⁻_into_these_in_ωB97M-V_eV": 4.84}, {"dissociative attachment": "e⁻ + MoCp(CO)2 → Mo(CO)2 + Cp⁻", "eV": {"ωB97M-V": 2.7, "PBE0-D3(BJ)": 2.58, "r²SCAN-D4": 2.52, "B2GP-PLYP-D3(BJ)": 2.78}, "agreement": "They agree on its sign, and span 0.26 eV (10% of ωB97M-V's).", "of_which_eV": {"zero-point": -0.19, "spin–orbit": 0.0}, "dissociation_energy_of_MoCp(CO)2⁻_into_these_in_ωB97M-V_eV": 4.15}, {"ion pair": "e⁻ + MoCp(CO)2 → Mo(CO)2⁺ + Cp⁻ + e⁻", "eV": {"ωB97M-V": 9.32, "PBE0-D3(BJ)": 9.66, "r²SCAN-D4": 9.84, "B2GP-PLYP-D3(BJ)": 9.9}, "agreement": "They agree on its sign, and span 0.58 eV (6% of ωB97M-V's).", "of_which_eV": {"zero-point": -0.23, "spin–orbit": 0.01}}]}, {"parts": [{"species": "MoCp(CO)", "name": "carbonyl(cyclopentadienyl)molybdenum", "spins": {"MoCp(CO)": "doublet", "MoCp(CO)⁺": "triplet", "MoCp(CO)⁻": "quintet"}, "in_ωB97M-V_eV": {"adiabatic ionisation energy": 6.35, "adiabatic electron affinity": 0.77}}, {"species": "CO", "name": "carbon monoxide", "spins": {"CO": "singlet", "CO⁺": "doublet"}, "in_ωB97M-V_eV": {"adiabatic ionisation energy": 14.21}, "notes": ["No form of CO⁻ was found that holds its electron and lies less than 1 eV above CO, in ωB97X-D3(BJ) and without zero-point energy."]}], "thresholds": [{"bond dissociation energy at 0 K": "MoCp(CO)2 → MoCp(CO) + CO", "eV": {"ωB97M-V": 1.94, "PBE0-D3(BJ)": 2.21, "r²SCAN-D4": 2.37, "B2GP-PLYP-D3(BJ)": 2.21}, "agreement": "They agree on its sign, and span 0.43 eV (22% of ωB97M-V's).", "of_which_eV": {"zero-point": -0.1, "spin–orbit": -0.01}}, {"dissociative ionisation": "e⁻ + MoCp(CO)2 → MoCp(CO)⁺ + CO + 2 e⁻", "eV": {"ωB97M-V": 8.3, "PBE0-D3(BJ)": 8.62, "r²SCAN-D4": 8.83, "B2GP-PLYP-D3(BJ)": 8.69}, "agreement": "They agree on its sign, and span 0.53 eV (6% of ωB97M-V's).", "of_which_eV": {"zero-point": -0.09, "spin–orbit": 0.0}, "dissociation_energy_of_MoCp(CO)2⁺_into_these_in_ωB97M-V_eV": 1.52}, {"dissociative ionisation": "e⁻ + MoCp(CO)2 → MoCp(CO) + CO⁺ + 2 e⁻", "eV": {"ωB97M-V": 16.16, "PBE0-D3(BJ)": 16.19, "r²SCAN-D4": 16.21, "B2GP-PLYP-D3(BJ)": 16.23}, "agreement": "They agree on its sign, and span 0.07 eV (0% of ωB97M-V's).", "of_which_eV": {"zero-point": -0.1, "spin–orbit": -0.01}, "dissociation_energy_of_MoCp(CO)2⁺_into_these_in_ωB97M-V_eV": 9.37}, {"dissociative attachment": "e⁻ + MoCp(CO)2 → MoCp(CO)⁻ + CO", "eV": {"ωB97M-V": 1.17, "PBE0-D3(BJ)": 1.44, "r²SCAN-D4": 1.47, "B2GP-PLYP-D3(BJ)": 1.57}, "agreement": "They agree on its sign, and span 0.40 eV (34% of ωB97M-V's).", "of_which_eV": {"zero-point": -0.17, "spin–orbit": 0.0}, "dissociation_energy_of_MoCp(CO)2⁻_into_these_in_ωB97M-V_eV": 2.62}, {"ion pair": "e⁻ + MoCp(CO)2 → MoCp(CO)⁻ + CO⁺ + e⁻", "eV": {"ωB97M-V": 15.39, "PBE0-D3(BJ)": 15.42, "r²SCAN-D4": 15.3, "B2GP-PLYP-D3(BJ)": 15.59}, "agreement": "They agree on its sign, and span 0.29 eV (2% of ωB97M-V's).", "of_which_eV": {"zero-point": -0.16, "spin–orbit": 0.0}}]}], "notes": ["In ωB97M-V the lowest dissociative ionisation here is e⁻ + MoCp(CO)2 → MoCp(CO)⁺ + CO + 2 e⁻, at 8.30 eV. It's the lowest in the other methods too.", "In ωB97M-V the lowest dissociative attachment here is e⁻ + MoCp(CO)2 → MoCp(CO)⁻ + CO, at 1.17 eV. It's the lowest in the other methods too."]}, "structures": [{"species": "MoCp(CO)2", "spin": "doublet", "⟨S²⟩_in_ωB97M-V": 0.76, "spins_relaxed": ["doublet", "quartet"], "electronic_energies_of_other_low_spins_over_this_one_eV": {"quartet": {"ωB97M-V": 0.15, "PBE0-D3(BJ)": 0.16, "r²SCAN-D4": 0.22, "B2GP-PLYP-D3(BJ)": 0.33}}, "in_ωB97X-D3(BJ)": {"parts": [{"part": "Mo", "count": 1, "Hirshfeld_charge_e": 0.38, "Hirshfeld_spin": 0.73}, {"part": "Cp", "count": 1, "distances_Å": {"Mo–C": [2.243, 2.295, 2.295, 2.365, 2.365]}, "Hirshfeld_charge_e": -0.06, "Hirshfeld_spin": 0.09}, {"part": "CO", "count": 2, "distances_Å": {"Mo–C": 1.963}, "Hirshfeld_charge_e": -0.16, "Hirshfeld_spin": 0.09}], "angles_degrees": {"C–Mo–C": [81], "C–Mo–Cp": [122]}, "zero_point_energy_eV": 2.769, "atoms_Å": "Mo 0.000 0.000 0.000; C 1.973 -0.964 0.667; C 1.882 -0.953 -0.764; C 1.921 0.418 -1.183; C 2.017 1.235 -0.025; C 2.049 0.381 1.119; H 1.999 -1.852 1.297; H 1.877 -1.825 -1.415; H 1.902 0.770 -2.214; H 2.071 2.324 -0.012; H 2.131 0.704 2.157; C -1.059 -0.104 -1.650; O -1.599 -0.226 -2.663; C -1.002 -1.640 0.399; O -1.509 -2.660 0.587"}}, {"species": "MoCp(CO)2⁺", "spin": "triplet", "⟨S²⟩_in_ωB97M-V": 2.01, "spins_relaxed": ["singlet", "triplet", "quintet"], "electronic_energies_of_other_low_spins_over_this_one_eV": {"singlet": {"ωB97M-V": 0.06, "PBE0-D3(BJ)": 0.09, "r²SCAN-D4": 0.08, "B2GP-PLYP-D3(BJ)": 0.04, "note": "This is a mixture of spins (⟨S²⟩ is 0.31 in ωB97M-V), so the pure singlet's gap may differ much."}, "quintet": {"ωB97M-V": 0.45, "PBE0-D3(BJ)": 0.51, "r²SCAN-D4": 0.58, "B2GP-PLYP-D3(BJ)": 0.62}}, "starts_relaxed": {"by the learned potential": 66, "by DFT": 7}, "in_ωB97X-D3(BJ)": {"parts": [{"part": "Mo", "count": 1, "Hirshfeld_charge_e": 0.58, "Hirshfeld_spin": 1.59}, {"part": "Cp", "count": 1, "distances_Å": {"Mo–C": [2.206, 2.276, 2.278, 2.331, 2.332]}, "Hirshfeld_charge_e": 0.27, "Hirshfeld_spin": 0.15}, {"part": "CO", "count": 2, "distances_Å": {"Mo–C": 2.062}, "Hirshfeld_charge_e": 0.07, "Hirshfeld_spin": 0.13}], "angles_degrees": {"C–Mo–C": [91], "C–Mo–Cp": [116]}, "zero_point_energy_eV": 2.767, "atoms_Å": "Mo 0.000 0.000 0.000; C 1.657 -1.421 -0.818; C 2.160 -0.799 0.370; C 1.319 -1.159 1.451; C 0.259 -1.983 0.931; C 0.504 -2.168 -0.477; H 2.090 -1.334 -1.816; H 3.041 -0.158 0.431; H 1.457 -0.873 2.494; H -0.518 -2.475 1.517; H -0.087 -2.785 -1.155; C -0.822 0.859 1.685; O -1.226 1.227 2.676; C -1.872 -0.442 -0.740; O -2.872 -0.813 -1.119"}}, {"species": "MoCp(CO)2⁻", "spin": "singlet", "spins_relaxed": ["singlet", "triplet", "quintet"], "electronic_energies_of_other_low_spins_over_this_one_eV": {"triplet": {"ωB97M-V": 0.18, "PBE0-D3(BJ)": 0.14, "r²SCAN-D4": 0.11, "B2GP-PLYP-D3(BJ)": 0.39}}, "starts_relaxed": {"by the learned potential": 48, "by DFT": 5}, "in_ωB97X-D3(BJ)": {"parts": [{"part": "Mo", "count": 1, "Hirshfeld_charge_e": 0.26}, {"part": "Cp", "count": 1, "distances_Å": {"Mo–C": [2.277, 2.277, 2.409, 2.409, 2.449]}, "Hirshfeld_charge_e": -0.43}, {"part": "CO", "count": 2, "distances_Å": {"Mo–C": 1.909}, "Hirshfeld_charge_e": -0.41}], "angles_degrees": {"C–Mo–C": [88], "C–Mo–Cp": [123]}, "zero_point_energy_eV": 2.777, "atoms_Å": "Mo 0.000 0.000 0.000; C 1.109 -1.365 1.446; C 0.406 -2.183 0.505; C 1.039 -2.030 -0.778; C 2.101 -1.097 -0.617; C 2.180 -0.704 0.748; H 0.916 -1.311 2.517; H -0.416 -2.860 0.735; H 0.759 -2.536 -1.701; H 2.755 -0.739 -1.416; H 2.915 -0.028 1.184; C -0.533 1.181 1.401; O -0.836 1.808 2.359; C -1.847 -0.342 -0.336; O -2.976 -0.673 -0.470"}}], "notes_on_the_results": {"doubts": ["ωB97M-V lies 0.34 eV outside the other functionals' range for e⁻ + MoCp(CO)2 → Mo(CO)2⁺ + Cp⁻ + e⁻ (and over 0.3 eV for 1 more threshold), so the main value is unsure. In smaller compounds of transition metals where it did so, CCSD(T) usually lay towards the others.", "The singlet of MoCp(CO)2⁺ lies too close to its triplet to be sure of its spin.", "The singlet of Mo(CO)2 lies too close to its triplet to be sure of its spin.", "The sextet of MoCp(CO) lies too close to its doublet to be sure of its spin.", "In the reference determinant of B2GP-PLYP-D3(BJ), MoCp(CO) is a mixture of spins (⟨S²⟩ is 0.91, against 0.75 for a pure doublet), which makes B2GP-PLYP-D3(BJ) less sure.", "The triplet of MoCp(CO)⁻ lies too close to its quintet to be sure of its spin.", "The methods disagree on the spin of MoCp(CO)⁻: the singlet is lower in B2GP-PLYP-D3(BJ), by up to 0.10 eV. The relaxed MoCp(CO)⁻ is taken as the quintet in every method.", "In ωB97M-V, MoCp(CO)2⁺ at the neutral's structure is a mixture of spins (⟨S²⟩ is 0.46, against 0.00 for a pure singlet), and no energy is corrected for that.", "In the reference determinant of B2GP-PLYP-D3(BJ), MoCp(CO)2 at the anion's structure is a mixture of spins (⟨S²⟩ is 0.93, against 0.75 for a pure doublet), which makes B2GP-PLYP-D3(BJ) less sure."]}, "run_times": ["ωB97X-D3(BJ) relaxations of a neutral species, with its vibrations, and its single points in four functionals and with spin–orbit coupling, and its ions at that structure, its Hartree–Fock orbitals and its dipole in small fields, in PySCF, 2 runs (13 to 15 atoms): 2,558 to 2,790 s each on 8 vCPUs (AMD EPYC).", "search over the ions' shapes, conformers and spins, with the learned potential OrbMol-v2, 4 runs (5 to 15 atoms): 28 to 116 s each on 4 vCPUs (AMD EPYC, Intel Xeon).", "ωB97X-D3(BJ) relaxations of a cation, with its vibrations, and its single points in four functionals and with spin–orbit coupling, in PySCF, 2 runs (13 to 15 atoms): 1,625 to 2,291 s each on 8 vCPUs (AMD EPYC).", "ωB97X-D3(BJ) relaxations of an anion, with its vibrations, and its single points in four functionals and with spin–orbit coupling, in PySCF, 2 runs (13 to 15 atoms): 2,587 to 4,033 s each on 8 vCPUs (AMD EPYC).", "ωB97X-D3(BJ) relaxations of a neutral species, with its vibrations, and its single points in four functionals and with spin–orbit coupling, and its ions at that structure, its Hartree–Fock orbitals and its dipole in small fields, in PySCF, 3 runs (2 to 10 atoms): 21 to 993 s each on 4 vCPUs (AMD EPYC).", "ωB97X-D3(BJ) relaxations of a cation, with its vibrations, and its single points in four functionals and with spin–orbit coupling, in PySCF, 3 runs (2 to 10 atoms): 26 to 867 s each on 4 vCPUs (AMD EPYC, Intel Xeon).", "ωB97X-D3(BJ) relaxations of an anion, with its vibrations, and its single points in four functionals and with spin–orbit coupling, in PySCF, 2 runs (5 to 10 atoms): 441 to 1,333 s each on 4 vCPUs (AMD EPYC).", "search over shapes, conformers and spins, with the learned potential OrbMol-v2 (13 atoms): 114 s on 4 vCPUs (AMD EPYC).", "ωB97X-D3(BJ) relaxations of an anion, in PySCF (2 atoms): 14 s on 4 vCPUs (AMD EPYC).", "a repeat of two charges' ωB97M-V single points, for the orbital between them, in PySCF (15 atoms): 304 s on 8 vCPUs (AMD EPYC)."]}